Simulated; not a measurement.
{"formula": "Mn2(AsO4)(OH)", "space_group": "Pnnm", "property": "electronic permittivity and Born charges", "method": {"name": "HSE06 perturbation theory, with the ions held, on the structure from r²SCAN+U (U = 1.7 eV on Mn), in its magnetic order and averaged over that order's domains", "program": "dft", "known_error": "In our tests of HSE06 on 15 magnetic insulators, beside four in which it gave no value or didn't finish, the electronic permittivity was typically 6% from the measured one, and no crystal's mean error was much over 10%, except in two compounds of Eu, whose values were 20 and 51% too high, but no tested crystal was molecular or hydrogen-bonded."}, "notes": ["The indices and the reflectance, at normal incidence, hold well below the gap and above the vibrations, and the polarisability is by Clausius and Mossotti's relation. A single permittivity is a mean over directions, and the single index and the reflectance follow from the mean electronic permittivity. The principal indices are listed lowest first, and the birefringence is their spread.", "Tensors have x along a and y in the plane of a and b, and a Born tensor is that of the atom at its site's listed position, with a row for each direction of the field. An element's sites are numbered in the structure's order.", "The structure's stability wasn't tested in HSE06.", "The remaining notes are on the crystal's structure and ground state.", "In our tests on oxides of divalent Mn or Ni, the gap in r²SCAN with a U was mostly too narrow, by up to 1.8 eV.", "r²SCAN+U can choose the wrong magnetic order, or give one to a crystal that really has none."], "caution": "The crystal's structure or ground state is in some doubt; see the notes after the results.", "structure": {"cell": {"a": 8.536, "b": 8.728, "c": 6.33}, "sites": [["Mn", "4e", 0, 0, 0.2481], ["Mn", "4g", 0.1422, 0.3672, 0], ["H", "4g", 0.2168, 0.0827, 0], ["As", "4g", 0.2452, 0.7451, 0], ["O", "4g", 0.1043, 0.609, 0], ["O", "4g", 0.1136, 0.128, 0], ["O", "4g", 0.4172, 0.6471, 0], ["O", "8h", 0.2249, 0.8592, 0.2154]], "relaxed_in": "r²SCAN+U (U = 1.7 eV on Mn)", "starting_structure": "a measured one from the Crystallography Open Database"}, "values": {"electronic_permittivity": 2.94, "refractive_index": 1.71, "principal_refractive_indices": [1.696, 1.711, 1.734], "birefringence": 0.039, "reflectance_below_the_gap": 0.069, "electronic_polarisability_Å3_per_formula_unit": 11.0, "electronic_permittivity_tensor": [[2.87, 0, 0], [0, 3.01, 0], [0, 0, 2.93]], "born_charges_e": [{"site": "Mn1", "mean": 2.38, "tensor": [[2.4, 0.19, 0], [-0.26, 2.33, 0], [0, 0, 2.42]]}, {"site": "Mn2", "mean": 2.36, "tensor": [[2.25, 0.1, 0], [-0.13, 2.55, 0], [0, 0, 2.28]]}, {"site": "H", "mean": 0.38, "tensor": [[0.22, -0.02, 0], [0, 0.51, 0], [0, 0, 0.41]]}, {"site": "As", "mean": 3.42, "tensor": [[3.22, -0.15, 0], [-0.32, 3.64, 0], [0, 0, 3.4]]}, {"site": "O1", "mean": -1.74, "tensor": [[-2.12, -0.46, 0], [-0.28, -2.15, 0], [0, 0, -0.96]]}, {"site": "O2", "mean": -1.46, "tensor": [[-1.11, -0.21, 0], [-0.16, -1.75, 0], [0, 0, -1.52]]}, {"site": "O3", "mean": -1.82, "tensor": [[-2.06, 0.9, 0], [0.67, -1.76, 0], [0, 0, -1.63]]}, {"site": "O4", "mean": -1.76, "tensor": [[-1.4, 0.29, -0.15], [0.37, -1.68, -0.58], [-0.15, -0.53, -2.2]]}]}, "measured": ["Measured: refractive index 1.715 (eveite, at 589 nm, orthorhombic crystal).", "Measured: size of the birefringence 0.032 (eveite, at 589 nm)."], "ground_state": {"method": "r²SCAN+U", "program": "dft", "energy_above_hull_meV_per_atom": 0, "magnetic_order": "antiferromagnetic"}, "notes_on_the_results": {"notes": ["The remaining notes are on the crystal's structure and ground state.", "In rougher runs, whose k-points may differ, another magnetic order lies only 3.0 meV per Mn above the one that is given, and has a gap in r²SCAN+U that is about 0.3 eV narrower."]}, "run_times": {"this_property": ["HSE06 single point (72 atoms, 6 k-points, spin-polarised): 2.6 min on 16 vCPUs (Intel Xeon).", "HSE06 DFPT permittivity and Born charges with their ground state (72 atoms, 6 k-points, further k-points of its own for the field's response, spin-polarised): 61 min on 32 vCPUs (Intel Xeon).", "Together these used 33 vCPU-hours."]}}